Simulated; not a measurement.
{"formula": "MgGaVO4", "space_group": "Imma", "property": "infrared spectrum", "method": {"name": "r²SCAN+U (U = 1 eV on V), from the harmonic vibrations at Γ and the Born charges, with those charges from Berry phases, and with the electronic permittivity in HSE06", "program": "dft", "known_error": "In our tests of r²SCAN on 200 measured infrared and Raman lines of 41 crystals, half of the frequencies were within 1.6% and nine in ten within 7%, soft ones worst, but no intensity was compared with a measurement; none of those tests was on a magnet."}, "notes": ["In our tests HSE06's electronic permittivity was 5% below the measured one in MnO, and 7 to 25% below PBEsol+U's in four oxides.", "By symmetry, the optical modes are 5Ag + 2B1g + 4B2g + 4B3g, seen in Raman spectra alone; 8B1u + 6B2u + 6B3u, seen in infrared spectra alone; and 4Au, seen in neither.", "Only a few kinds of bond are examined in naming a mode's motion, so it may also stretch others.", "The magnetic order has less symmetry than the atoms, and the modes are averaged over its domains, so any splitting that it causes is left out.", "The lines are at their harmonic, transverse frequencies, and a negative one is imaginary. Stability away from Γ wasn't calculated. Intensities are areas, averaged over directions and for a mole of the formula as it's written. A relative one has the largest as 100, and is null where symmetry forbids the line. Brackets give the direction of the field that is absorbed. Only the main shares of the kinetic energy are given.", "The remaining notes are on the crystal's structure and ground state.", "In our tests on oxides, the gap in r²SCAN with a U missed measured ones by 0.5 eV on average, and was about as often too wide as too narrow.", "r²SCAN+U can choose the wrong magnetic order, or give one to a crystal that really has none."], "values": {"infrared_active_lines": 20, "strongest_line_cm-1": null, "as_calculated_for_the_unstable_structure": {"strongest_line_cm-1": 435, "its_intensity_km_per_mol": 1114, "total_intensity_km_per_mol": 4938, "highest_polar_longitudinal_frequency_cm-1": 781, "lines": [{"frequency_cm-1": -168, "symmetry": "B1g", "relative_intensity": null, "raman_active": true, "kinetic_energy": "O 100%", "motion": "stretches V–O"}, {"frequency_cm-1": 198, "symmetry": "B2u (∥ b)", "relative_intensity": 0, "raman_active": false, "kinetic_energy": "V 58%"}, {"frequency_cm-1": 201, "symmetry": "B3u (∥ a)", "relative_intensity": 0, "raman_active": false, "kinetic_energy": "Mg 60%, O 20%, V 20%"}, {"frequency_cm-1": 202, "symmetry": "B3g", "relative_intensity": null, "raman_active": true, "kinetic_energy": "Ga 83%, O 17%"}, {"frequency_cm-1": 203, "symmetry": "B1u (∥ c)", "relative_intensity": 4, "raman_active": false, "kinetic_energy": "V 35%, Ga 33%, O 22%"}, {"frequency_cm-1": 210, "symmetry": "B2g", "relative_intensity": null, "raman_active": true, "kinetic_energy": "Ga 87%"}, {"frequency_cm-1": 212, "symmetry": "Ag", "relative_intensity": null, "raman_active": true, "kinetic_energy": "Ga 84%, O 16%"}, {"frequency_cm-1": 214, "symmetry": "Au", "relative_intensity": null, "raman_active": false, "kinetic_energy": "V 59%, Mg 26%, O 16%"}, {"frequency_cm-1": 228, "symmetry": "B2u (∥ b)", "relative_intensity": 2, "raman_active": false, "kinetic_energy": "V 47%, Ga 29%, O 16%"}, {"frequency_cm-1": 233, "symmetry": "B3u (∥ a)", "relative_intensity": 10, "raman_active": false, "kinetic_energy": "Ga 46%, O 29%, Mg 22%"}, {"frequency_cm-1": 309, "symmetry": "B1u (∥ c)", "relative_intensity": 0, "raman_active": false, "kinetic_energy": "V 51%, Mg 41%"}, {"frequency_cm-1": 314, "symmetry": "B2g", "relative_intensity": null, "raman_active": true, "kinetic_energy": "O 98%"}, {"frequency_cm-1": 319, "symmetry": "Au", "relative_intensity": null, "raman_active": false, "kinetic_energy": "Mg 43%, V 41%, O 16%"}, {"frequency_cm-1": 342, "symmetry": "B1g", "relative_intensity": null, "raman_active": true, "kinetic_energy": "O 100%"}, {"frequency_cm-1": 383, "symmetry": "Ag", "relative_intensity": null, "raman_active": true, "kinetic_energy": "O 95%"}, {"frequency_cm-1": 393, "symmetry": "B3g", "relative_intensity": null, "raman_active": true, "kinetic_energy": "O 99%", "motion": "stretches V–O"}, {"frequency_cm-1": 403, "symmetry": "B1u (∥ c)", "relative_intensity": 2, "raman_active": false, "kinetic_energy": "Mg 39%, V 32%, Ga 23%"}, {"frequency_cm-1": 409, "symmetry": "Au", "relative_intensity": null, "raman_active": false, "kinetic_energy": "O 72%, Mg 28%"}, {"frequency_cm-1": 413, "symmetry": "B3u (∥ a)", "relative_intensity": 10, "raman_active": false, "kinetic_energy": "O 37%, Mg 33%, V 22%"}, {"frequency_cm-1": 417, "symmetry": "B2u (∥ b)", "relative_intensity": 10, "raman_active": false, "kinetic_energy": "Mg 53%, O 37%"}, {"frequency_cm-1": 427, "symmetry": "B2g", "relative_intensity": null, "raman_active": true, "kinetic_energy": "O 91%"}, {"frequency_cm-1": 435, "symmetry": "B1u (∥ c)", "relative_intensity": 100, "raman_active": false, "kinetic_energy": "O 59%, Mg 22%, V 18%"}, {"frequency_cm-1": 437, "symmetry": "B3u (∥ a)", "relative_intensity": 60, "raman_active": false, "kinetic_energy": "Mg 52%, O 45%"}, {"frequency_cm-1": 443, "symmetry": "B3u (∥ a)", "relative_intensity": 4, "raman_active": false, "kinetic_energy": "O 54%, V 21%, Mg 16%"}, {"frequency_cm-1": 452, "symmetry": "B2u (∥ b)", "relative_intensity": 71, "raman_active": false, "kinetic_energy": "O 72%, V 26%", "motion": "stretches V–O"}, {"frequency_cm-1": 488, "symmetry": "B2u (∥ b)", "relative_intensity": 23, "raman_active": false, "kinetic_energy": "O 46%, V 36%", "motion": "stretches V–O"}, {"frequency_cm-1": 496, "symmetry": "B1u (∥ c)", "relative_intensity": 5, "raman_active": false, "kinetic_energy": "Mg 56%, O 25%, V 18%"}, {"frequency_cm-1": 501, "symmetry": "Au", "relative_intensity": null, "raman_active": false, "kinetic_energy": "O 97%"}, {"frequency_cm-1": 511, "symmetry": "B3g", "relative_intensity": null, "raman_active": true, "kinetic_energy": "O 88%"}, {"frequency_cm-1": 522, "symmetry": "Ag", "relative_intensity": null, "raman_active": true, "kinetic_energy": "O 94%"}, {"frequency_cm-1": 524, "symmetry": "B1u (∥ c)", "relative_intensity": 18, "raman_active": false, "kinetic_energy": "O 74%", "motion": "stretches V–O"}, {"frequency_cm-1": 576, "symmetry": "B2g", "relative_intensity": null, "raman_active": true, "kinetic_energy": "O 98%", "motion": "stretches Ga–O"}, {"frequency_cm-1": 598, "symmetry": "B3u (∥ a)", "relative_intensity": 54, "raman_active": false, "kinetic_energy": "O 83%", "motion": "stretches Ga–O and V–O"}, {"frequency_cm-1": 603, "symmetry": "B1u (∥ c)", "relative_intensity": 36, "raman_active": false, "kinetic_energy": "O 85%", "motion": "stretches Ga–O and V–O"}, {"frequency_cm-1": 608, "symmetry": "B2u (∥ b)", "relative_intensity": 29, "raman_active": false, "kinetic_energy": "O 84%", "motion": "stretches Ga–O and V–O"}, {"frequency_cm-1": 610, "symmetry": "Ag", "relative_intensity": null, "raman_active": true, "kinetic_energy": "O 95%", "motion": "stretches Ga–O"}, {"frequency_cm-1": 646, "symmetry": "B3g", "relative_intensity": null, "raman_active": true, "kinetic_energy": "O 96%", "motion": "stretches Ga–O and V–O"}, {"frequency_cm-1": 691, "symmetry": "B1u (∥ c)", "relative_intensity": 6, "raman_active": false, "kinetic_energy": "O 95%", "motion": "stretches Ga–O"}, {"frequency_cm-1": 723, "symmetry": "Ag", "relative_intensity": null, "raman_active": true, "kinetic_energy": "O 100%", "motion": "stretches Ga–O"}]}}, "structure": {"cell": {"a": 5.899, "b": 5.883, "c": 8.304}, "sites": [["Mg", "4c", 0.25, 0.25, 0.25], ["Ga", "4e", 0, 0.25, 0.6313], ["V", "4a", 0, 0, 0], ["O", "8h", 0, 0.0076, 0.238], ["O", "8i", 0.2418, 0.25, 0.0015]], "relaxed_in": "r²SCAN+U (U = 1 eV on V)", "starting_structure": "a calculated one from the Alexandria database"}, "ground_state": {"method": "r²SCAN+U", "program": "dft", "energy_above_hull_meV_per_atom": 0, "magnetic_order": "antiferromagnetic"}, "notes_on_the_results": {"notes": ["No line or strength counts as a value, since the structure is unstable.", "The Born charges, as means over directions and each element's atoms, are 2.04 for Mg, 3.10 for Ga, 3.25 for V and −2.10 for O. A line's dipole needn't follow from the mean Born charges, since their principal values run from 1.60 to 2.42 for Mg and from −2.84 to −1.58 for O.", "An imaginary frequency means that in r²SCAN+U the crystal would distort along that vibration. Moving the atoms along the vibration at 168i cm⁻¹ would lower the space group to C2/c."]}, "run_times": {"this_property": ["r²SCAN+U finite-difference Γ-point phonons with their ground state (28 atoms, 64 k-points, spin-polarised): 14 min on 16 vCPUs (AMD EPYC).", "r²SCAN+U single point with Berry-phase polarisation, 26 runs (28 atoms, 75 k-points, spin-polarised): 15 to 78 s each on 16 vCPUs, summing to 24 min.", "HSE06 single point (28 atoms, 18 k-points, spin-polarised): 5.9 min on 16 vCPUs (AMD EPYC).", "HSE06 DFPT permittivity and Born charges with their ground state (28 atoms, 18 k-points, further k-points of its own for the field's response, spin-polarised): 3.3 min on 32 vCPUs (AMD EPYC).", "Together these used 13 vCPU-hours."]}}